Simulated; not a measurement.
{"formula": "CsAcZnO3", "space_group": "P2_1/m", "property": "relaxed structure and formation energy", "method": {"name": "r²SCAN", "program": "dft", "known_error": "On oxides and halides in our tests, it missed measured formation enthalpies by 0.07 eV per atom and volumes by 1% on average."}, "notes": ["A learned potential took the relaxation's first steps, and DFT finished it. No distortion of lower symmetry was looked for, except any that an order of spins or orbitals brings, so the crystal may be unstable against one.", "The values with spin–orbit coupling rest on a further run, with no atom moved. All the others leave it out.", "The hull is built from a list of measured and predicted phases of these elements, in the same method. Most of those were relaxed by a learned potential and then loosely by DFT, which in a few left the potential's cell as it was.", "A label such as O1 counts that element's sites, in the structure's order.", "The formation energy is relative to bcc Cs, hcp Zn, fcc Ac and O₂ molecules.", "Our list of phases has no other structure of this formula, so none was compared.", "Actinium has no stable isotope, so this crystal is radioactive.", "The gap in r²SCAN is typically 20 to 30% too narrow, by our tests.", "With spin–orbit coupling a gap in r²SCAN is usually too narrow, so it needn't be nearer the real one than the gap without."], "structure": {"cell": {"a": 8.325, "b": 3.838, "c": 8.53, "beta": 103.48}, "sites": [["Cs", "2e", 0.2067, 0.25, 0.1798], ["Zn", "2e", 0.61, 0.25, 0.0736], ["Ac", "2e", 0.1691, 0.25, 0.6468], ["O", "2e", 0.4638, 0.25, 0.8604], ["O", "2e", 0.8405, 0.25, 0.1599], ["O", "2e", 0.869, 0.25, 0.5469]], "relaxed_in": "r²SCAN", "before_relaxation": {"source": "a calculated one from the Alexandria database", "space_group": "P2_1/m", "cell": {"a": 8.434, "b": 3.87, "c": 8.656, "beta": 104.37}, "sites": [["Cs", "2e", 0.2101, 0.25, 0.188], ["Zn", "2e", 0.6125, 0.25, 0.0715], ["Ac", "2e", 0.1663, 0.25, 0.6489], ["O", "2e", 0.4625, 0.25, 0.8576], ["O", "2e", 0.8443, 0.25, 0.1615], ["O", "2e", 0.8683, 0.25, 0.5419]]}}, "values": {"formation_energy_eV_per_atom": -2.321, "energy_above_hull_meV_per_atom": 51, "cohesive_energy_eV_per_atom": 4.69, "band_gap_eV": 2.61, "gap_is_direct": false, "least_direct_gap_eV": 2.76, "density_g_per_cm3": 5.93, "volume_Å3_per_atom": 22.09, "magnetic_order": "none", "formation_energy_with_spin_orbit_eV_per_atom": -2.32, "band_gap_with_spin_orbit_eV": 2.43, "least_direct_gap_with_spin_orbit_eV": 2.74, "dimensions_of_bonding": 3, "is_polar": false, "nearest_neighbours_Å": {"Zn–O": 1.89, "Ac–O": 2.44, "Cs–O": 3.01}, "neighbours": {"Cs": "7 O at 3.01 to 3.43 Å [1 more O at 3.84 Å]", "Zn": "4 O (1 at 1.89, 1 at 1.94 and 2 at 2.13 Å) [ZnO₄, with angles of 95, 103, 129 and 136°]", "Ac": "6 O at 2.44 to 2.69 Å", "O1": "3 Zn (1 at 1.94 and 2 at 2.13 Å), 1 Ac at 2.69 Å and 2 Cs at 3.43 Å", "O2": "1 Zn at 1.89 Å, 2 Ac at 2.54 Å and 3 Cs (1 at 3.01 and 2 at 3.42 Å)", "O3": "3 Ac (1 at 2.44 and 2 at 2.50 Å) and 2 Cs at 3.19 Å"}, "shortest_distances_of_other_pairs_Å": {"Zn–Zn": 2.75, "Zn–Ac": 3.27, "Cs–Zn": 3.5, "Ac–Ac": 3.82, "Cs–Cs": 3.84}, "lowest_mixture_of_other_formulas": [{"formula": "Cs2Zn3O4", "space_group": "Ibam", "share_of_atoms": 0.5, "formation_energy_eV_per_atom": -1.529, "structure_is_from": "OQMD"}, {"formula": "Ac2O3", "space_group": "P-3m1", "share_of_atoms": 0.278, "formation_energy_eV_per_atom": -3.6, "structure_is_from": "the Materials Project"}, {"formula": "CsAcO2", "space_group": "P6_3/mmc", "share_of_atoms": 0.222, "formation_energy_eV_per_atom": -2.734, "structure_is_by_analogy": true}], "energy_above_that_mixture_meV_per_atom": 51}, "notes_on_the_results": {"notes": ["Through its 4 O, Zn shares edges with 2 Zn and 2 Ac, and corners with 2 Zn (Zn–O–Zn 129°) and 1 Ac. Through its 6 O, Ac shares edges with 2 Zn and 4 Ac, and a corner with 1 Zn. That count leaves out Cs.", "No moments survive from a start with parallel spins.", "The band gap is indirect, from a point near k = (0.48, 0.47, −0.04) to Γ. The least direct gap lies at Γ. Here k is in the reciprocal axes of the conventional cell."]}, "run_times": {"relaxation_and_ground_state": ["The learned potential PET-MAD, first guess at the structure, which DFT may not use (12 atoms): 10 s on 4 vCPUs (AMD EPYC).", "r²SCAN single point, 3 runs (12 atoms): from 23 s (36 k-points, spin-polarised) to 83 s (150 k-points) on 4 vCPUs, summing to 2.2 min.", "r²SCAN relaxation (12 atoms, 36 k-points, 7 steps): 80 s on 4 vCPUs (Intel Xeon).", "r²SCAN single point with band energies (12 atoms, 36 k-points, bands at 82 k-points): 15 s on 16 vCPUs (Intel Xeon).", "r²SCAN single point with band energies, 2 runs (12 atoms, 36 k-points): 25 s (bands at 24 k-points) and 40 s (bands at 20 k-points) on 4 vCPUs (Intel Xeon).", "r²SCAN+SOC single point with band energies, 2 runs (12 atoms, 30 k-points): 59 s (bands at 15 k-points) and 3.0 min (with a search for the band edges over many further k-points) on 16 vCPUs.", "Together these used 86 vCPU-minutes."]}}